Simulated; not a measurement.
{"formula": "Cd2TeSe", "space_group": "P3m1", "property": "piezoelectric response", "method": {"name": "r²SCAN+rVV10, from the Berry phases and stresses of strained cells, the Born charges and the vibrations at Γ, at 0 K, with the response to a field in r²SCAN", "program": "dft", "known_error": "In our tests of r²SCAN on three crystals like wurtzite, d₃₃ was 2 to 20% from the measured one, and a soft crystal's coefficients, or those whose electrons' and atoms' parts largely cancel, can be much further off."}, "notes": ["The coefficients are the independent ones of one domain, in Voigt's notation, with x along a and y in the plane of a and b. e is for a held strain, and d for a free crystal.", "The values leave out spin–orbit coupling.", "The remaining notes are on the crystal's structure and ground state.", "Without spin–orbit coupling, a narrow gap in r²SCAN+rVV10 of a compound of Sb, Te, Hg or Tl can be too wide as well as too narrow.", "With spin–orbit coupling a gap in r²SCAN+rVV10 is usually too narrow, so it needn't be nearer the real one than the gap without."], "caution": "Some of these results are doubtful; see the notes after them.", "values": {"largest_longitudinal_e_C_per_m2": 0.24, "largest_longitudinal_d_pC_per_N": 6.8, "largest_shear_d_pC_per_N": 12.5, "size_of_hydrostatic_d_pC_per_N": 0.0, "largest_longitudinal_g_mV_m_per_N": 74.1, "largest_thickness_coupling_k2_percent": 0.8, "largest_shear_thickness_coupling_k2_percent": 1.9, "largest_clamped_film_e31f_C_per_m2": 0.23, "largest_harvesting_figure_GPa": 0.6, "e_C_per_m2": {"e15": 0.11, "e22": -0.08, "e31": 0.11, "e33": -0.24}, "d_pC_per_N": {"d15": 10.3, "d22": -3.5, "d31": 2.9, "d33": -5.7}, "elastic_constants_GPa": {"C11": 65.9, "C12": 40.3, "C13": 34.0, "C33": 77.0, "C44": 11.1, "C14": -1.1}}, "structure": {"cell": {"a": 4.459, "c": 7.303}, "sites": [["Cd", "1a", 0, 0, 0], ["Cd", "1b", "1/3", "2/3", 0.4678], ["Te", "1a", 0, 0, 0.613], ["Se", "1b", "1/3", "2/3", 0.1059]], "relaxed_in": "r²SCAN+rVV10", "starting_structure": "a calculated one from the Materials Project"}, "ground_state": {"method": "r²SCAN+rVV10", "program": "dft", "energy_above_hull_meV_per_atom": 21, "magnetic_order": "none"}, "notes_on_the_results": {"notes": ["The longitudinal e is largest in size along c, at −0.24 C/m². Of that, +0.69 comes from the electrons with the atoms held, and −0.93 from the atoms' shifts, to which the vibration at 143 cm⁻¹ (61% Te and 39% Cd, by kinetic energy) gives −0.57.", "A plate's most nearly longitudinal thickness vibration has a coupling k² of up to 0.8%, with the plate's normal along c. Along it, the static permittivity with the cell held is 10.5, and the stiffness against stretching is 77 GPa. A shear thickness vibration's k² is up to 1.9%, with the normal along (x, y, z) = (0.00, −0.55, 0.83). Its motion is along (x, y, z) = (0.00, 0.89, 0.45), with an e of 0.17 C/m² in size and a stiffness at zero field of 16.4 GPa. The static permittivity along that normal is 10.4.", "In a film that its substrate holds in the plane, the transverse coefficient e₃₁,f, which is the charge on its faces for a stretch in the plane, is up to 0.23 C/m² in size, with the film's normal along (x, y, z) = (0.65, 0.65, 0.39). With that normal, e₃₁,f is −0.23 C/m² for a stretch along (x, y, z) = (−0.18, −0.38, 0.91), against −0.09 for one across that. Of the −0.23, +0.63 comes from the electrons with the atoms held, and −0.86 from the atoms' shifts, to which the vibration at 150 cm⁻¹ (51% Cd and 48% Te, by kinetic energy) gives −0.50. The harvesting figure e₃₁,f²/ε is up to 0.6 GPa, with the normal along (x, y, z) = (0.65, 0.65, 0.39), where the film's relative permittivity is 10.1.", "In size, the largest longitudinal d is 6.8 pC/N, along (x, y, z) = (0.00, −0.91, 0.41). The largest voltage coefficient g of a plate with electrodes on its faces, which is d over the free crystal's permittivity, both along its normal, is 74.1 mV m/N, along (x, y, z) = (0.00, −0.92, 0.40). The largest shear coefficient of any cut is 12.5 pC/N in size, with the field along a, and the shear in a plane that contains the field. The hydrostatic coefficient, which is the polarisation that an equal pressure on all sides gives, is 0.0 pC/N in size. For a field along the polar axis, in whichever sense gives the larger result, the least of the three principal strain coefficients is −2.9 pC/N.", "The electrons' and the atoms' parts largely cancel, so e and the figures that follow from it are rough.", "The remaining notes are on the crystal's structure and ground state.", "Another structure of this formula, one from the Materials Project in space group P-4m2, lies 6 meV per atom below the crystal."]}, "run_times": {"this_property": ["r²SCAN+rVV10 finite-difference Γ-point phonons with their ground state (4 atoms, 375 k-points): 35 s on 16 vCPUs (AMD EPYC).", "r²SCAN DFPT permittivity and Born charges with their ground state (4 atoms, 375 k-points, further k-points of its own for the field's response): 22 s on 16 vCPUs (AMD EPYC).", "r²SCAN+rVV10 single point with Berry-phase polarisation, 5 runs (4 atoms, 700 k-points): 41 to 82 s each on 4 vCPUs (AMD EPYC), summing to 5.9 min.", "Together these used 39 vCPU-minutes."]}}